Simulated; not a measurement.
{"formula": "Ir2CuInB", "space_group": "P4/mmm", "property": "Mössbauer parameters", "of": {"nucleus": "193Ir"}, "method": {"name": "r²SCAN", "program": "dft", "known_error": "These runs use's own PAW data, which differ from the ground state's."}, "notes": ["Spin–orbit coupling is left out, which can move the gradients at and beside Ir and In. In our tests it moved some heavy elements' by next to nothing, and Bi's in Bi₂Se₃ by over half."], "structure": {"cell": {"a": 4.119, "c": 4.062}, "sites": [["Ir", "2e", 0, 0.5, 0.5], ["Cu", "1a", 0, 0, 0], ["In", "1c", 0.5, 0.5, 0], ["B", "1b", 0, 0, 0.5]], "relaxed_in": "r²SCAN", "starting_structure": "a calculated one from the Alexandria database"}, "values": {"sites": {"Ir": {"isomer_shift_mm_per_s": -0.91, "quadrupole_splitting_mm_per_s": -4.14, "Vzz_1e21_V_per_m2": -25.6, "asymmetry": 0.55, "Vzz_axis": "at right angles to c (towards a neighbouring B)"}}}, "ground_state": {"method": "r²SCAN", "program": "dft", "energy_above_hull_meV_per_atom": 88, "magnetic_order": "none"}, "notes_on_the_results": {"notes": ["The parameters are for atoms at rest. Velocities are for the γ ray of 73 keV. The splitting has the sign of eQVzz, for the ground level's tabulated quadrupole moment Q of +751 mb (Stone, IAEA, INDC(NDS)-0833, 2021).", "By Löwdin's projections in the DFT code, Ir's d orbitals hold 8.05 electrons, and dxy + dx²−y² − (dxz + dyz)/2 − dz² is +0.43, with z along the axis of Vzz. These counts move charge from anions to cations, so they compare only between sites with like neighbours, and to about 0.03 electron. A positive imbalance makes Vzz more positive, but uneven p orbitals, which aren't counted, often outweigh it.", "The isomer shift is against Ir metal, from the density at the nucleus by a straight line that is fitted to the measured shifts of 7 sites. So few sites make the known error itself unsure, and five of them are complex ions, which we calculated in salts of our own choice."]}, "run_times": {"this_property": ["r²SCAN single point with electric field gradients (5 atoms, 5,488 k-points): 58 s on 4 vCPUs (Intel Xeon).", "r²SCAN single point with electric field gradients on a coarser k-mesh as a check (5 atoms, 2,662 k-points): 25 s on 4 vCPUs (Intel Xeon).", "r²SCAN single point (5 atoms, 1,296 k-points): 21 s on 4 vCPUs (Intel Xeon).", "Together these used 6.9 vCPU-minutes."]}}